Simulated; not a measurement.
{"formula": "Ta2BS", "space_group": "P6_3/mmc", "property": "electric field gradients and quadrupole couplings", "method": {"name": "r²SCAN", "program": "dft", "known_error": "In our tests on 74 crystals, 83 quadrupole couplings of various elements lay typically 10% from the measured ones, and within 25% four times in five, though small ones can be far off."}, "notes": ["The gradients are for atoms at rest. Vzz is the tensor's principal value of largest size. A coupling is the size of eQVzz/h, for the isotope's tabulated quadrupole moment Q (Stone, IAEA, INDC(NDS)-0833, 2021).", "Spin–orbit coupling is left out, which can move the gradients at and beside Ta. In our tests it moved some heavy elements' by next to nothing, and Bi's in Bi₂Se₃ by over half."], "caution": "Some of these results are doubtful; see the notes after them.", "structure": {"cell": {"a": 3.358, "c": 11.492}, "sites": [["Ta", "4f", "1/3", "2/3", 0.5986], ["B", "2a", 0, 0, 0], ["S", "2c", "1/3", "2/3", 0.25]], "relaxed_in": "r²SCAN", "starting_structure": "a calculated one from the Open Quantum Materials Database"}, "values": {"sites": {"Ta": {"Vzz_1e21_V_per_m2": 4.32, "asymmetry": 0.0, "isotope": "181Ta", "quadrupole_coupling_size_MHz": 331, "highest_NQR_line_MHz": 70.9}, "B": {"Vzz_1e21_V_per_m2": 0.28, "asymmetry": 0.0, "Vzz_axis": "along c", "isotope": "11B", "quadrupole_coupling_size_MHz": 0.275, "highest_NQR_line_MHz": 0.137}, "S": {"Vzz_1e21_V_per_m2": 2.4, "asymmetry": 0.0, "isotope": "33S", "quadrupole_coupling_size_MHz": 4.02, "highest_NQR_line_MHz": 2.01}}}, "ground_state": {"method": "r²SCAN", "program": "dft", "energy_above_hull_meV_per_atom": 20, "magnetic_order": "none"}, "notes_on_the_results": {"notes": ["By Löwdin's projections, B's p orbital along the axis of Vzz holds 0.95 electrons, and the two across it 0.94 each on average. These counts move charge from anions to cations, so they compare only between sites with like neighbours, and to about 0.03 electron. In our tests an imbalance of under 0.2 electron followed the gradient poorly.", "At Ta and S, a coarser mesh of k-points may change the gradient by up to a quarter, or by 0.04 × 10²¹ V/m² where it is small."]}, "run_times": {"this_property": ["r²SCAN single point with electric field gradients (8 atoms, 4,032 k-points): 6 s on 16 vCPUs (AMD EPYC).", "r²SCAN single point with electric field gradients (8 atoms, 2,166 k-points): 18 s on 4 vCPUs (AMD EPYC).", "r²SCAN single point (8 atoms, 1,125 k-points): 11 s on 4 vCPUs (AMD EPYC).", "Together these used 3.5 vCPU-minutes."]}}